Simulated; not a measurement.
{"formula": "RbTaTeO6", "space_group": "P-31c", "property": "refractive index and optical absorption", "method": {"name": "r²SCAN by independent particles, moved to HSE06's gap, without excitons, local fields, phonons or spin–orbit coupling", "program": "dft", "known_error": "In our tests on 54 crystals with direct gaps over 1.2 eV, it missed the refractive index measured below the gap by 3% on average, while Abbe numbers were about a quarter too high, and absorption near the edge was often only half the measured."}, "notes": ["If p, d or f levels of Te form a band edge, spin–orbit coupling mixes them, which can brighten a weak or forbidden transition, though not one that parity forbids, and can shrink the spread between polarisations.", "The onsets share the error of HSE06's gap. In our tests on 35 oxides of early transition metals to which it gave over 4 eV, HSE06's gap was always wider than the measured one, mostly an edge of absorption, by 1.0 eV on average.", "The remaining notes are on the crystal's structure and ground state.", "The gap in r²SCAN is typically 20 to 30% too narrow, by our tests."], "values": {"refractive_index_at_long_wavelengths": 1.79, "electronic_permittivity": 3.19, "refractive_index_at_589_nm": 1.82, "refractive_index_at_589_nm_by_polarisation": {"across c": 1.86, "along c": 1.73}, "birefringence_at_long_wavelengths": 0.111, "birefringence_at_589_nm": 0.124, "abbe_number": 34, "onset_of_direct_absorption_at_1_per_μm_eV": 4.75, "onset_above_band_gap_eV": 0.71, "onset_of_direct_absorption_at_10_per_μm_eV": 5.32, "direct_absorption_at_589_nm_per_μm": 0, "efficiency_of_an_ideal_solar_cell_0.5_μm_thick_by_direct_absorption_percent": 0.0}, "structure": {"cell": {"a": 5.308, "c": 12.531}, "sites": [["Rb", "2b", 0, 0, 0], ["Ta", "2c", "1/3", "2/3", 0.25], ["Te", "2d", "2/3", "1/3", 0.25], ["O", "12i", 0.0087, 0.3978, 0.6626]], "relaxed_in": "r²SCAN", "starting_structure": "a calculated one from the Alexandria database"}, "ground_state": {"method": "r²SCAN", "program": "dft", "energy_above_hull_meV_per_atom": 87, "magnetic_order": "none"}, "notes_on_the_results": {"notes": ["Every transition is moved up by 1.09 eV, which makes the least direct gap 4.08 eV, as in HSE06. The band gap in HSE06 is 4.04 eV, and without phonons nothing is absorbed between the two.", "The transition across r²SCAN's least direct gap, at Γ, is weak: its Kane energy 2|p|²/m is 0.07 eV, as a mean over polarisations (0.00 across c and 0.22 along c). That is summed over the 2 transitions within about 0.03 eV of the lowest. The first transition at that point whose mean Kane energy is 1 eV or more lies 1.29 eV higher.", "Direct absorption that is under 1 per μm, but can still matter in a thick piece, begins at the least direct gap of 4.08 eV.", "Some polarisation reaches 1 per μm at 4.73 eV, and at 4.94 eV all of them do, a spread of 0.22 eV. By axis, it is first reached at 4.73 eV across c and 4.94 eV along c.", "Up to 11 eV, the mean ε₂, smoothed by 0.1 eV, has 5 peaks, of which the lowest in energy and the most prominent are 2.5 at 5.7 eV, 3.1 at 7.6 eV, 1.9 at 8.3 eV and 4.8 at 9.8 eV.", "The remaining notes are on the crystal's structure and ground state.", "The crystal lies 87 meV per atom above another structure of this formula, one built by analogy with a form of RbTaWO₆, in space group Imma."]}, "run_times": {"this_property": ["HSE06 single point with band energies (18 atoms, 48 k-points, bands at 2 k-points): 46 s on 16 vCPUs (Intel Xeon).", "r²SCAN single point with independent-particle optics (18 atoms, 75 k-points, 146 bands, k·p interpolation between the k-points): 38 s on 4 vCPUs (AMD EPYC).", "r²SCAN single point with independent-particle optics (18 atoms, 75 k-points, 1 k-point for the optics, 41 empty bands): 14 s on 4 vCPUs (AMD EPYC).", "Together these used 16 vCPU-minutes."]}}